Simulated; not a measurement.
{"formula": "Rb4Hg2O", "space_group": "C2/m", "property": "relaxed structure and formation energy", "method": {"name": "r²SCAN", "program": "dft", "known_error": "On layered and molecular crystals in our tests, it missed measured formation enthalpies by 0.09 eV per atom on average, and without dispersion forces made volumes 4% too large. Its competing phases and elements may have used any of our builds. Put on one zero, their energies agreed within 0.13 meV per atom in nine of ten, but about one magnetic run in fifty ended in another state."}, "notes": ["A learned potential took the relaxation's first steps, and DFT finished it. No distortion of lower symmetry was looked for, except any that an order of spins or orbitals brings, so the crystal may be unstable against one.", "The values with spin–orbit coupling rest on a further run, with no atom moved. All the others leave it out.", "The hull is built from a list of measured and predicted phases of these elements, in the same method. Most of those were relaxed by a learned potential and then loosely by DFT, which in a few left the potential's cell as it was.", "The states at the Fermi level are averaged over about 0.1 eV.", "A label such as Rb1 counts that element's sites, in the structure's order.", "The formation energy is relative to bcc Rb, solid Hg and O₂ molecules.", "Our list of phases has no other structure of this formula, so none was compared."], "structure": {"cell": {"a": 17.376, "b": 4.268, "c": 7.291, "beta": 90.63}, "sites": [["Rb", "4i", 0.1459, 0, 0.8781], ["Rb", "4i", 0.4591, 0, 0.7677], ["Hg", "4i", 0.2146, 0, 0.3874], ["O", "2a", 0, 0, 0]], "relaxed_in": "r²SCAN", "before_relaxation": {"source": "a calculated one from the Alexandria database", "space_group": "C2/m", "cell": {"a": 17.77, "b": 4.335, "c": 7.511, "beta": 90.74}, "sites": [["Rb", "4i", 0.1439, 0, 0.8686], ["Rb", "4i", 0.457, 0, 0.7737], ["Hg", "4i", 0.2137, 0, 0.3816], ["O", "2a", 0, 0, 0]]}}, "values": {"formation_energy_eV_per_atom": -0.561, "energy_above_hull_meV_per_atom": 36, "cohesive_energy_eV_per_atom": 1.53, "band_gap_eV": 0.0, "states_at_fermi_level_per_eV_per_atom": 0.27, "unenhanced_sommerfeld_coefficient_mJ_per_K2_per_mol_of_atoms": 0.63, "density_g_per_cm3": 4.66, "volume_Å3_per_atom": 38.62, "magnetic_order": "none", "formation_energy_with_spin_orbit_eV_per_atom": -0.568, "band_gap_with_spin_orbit_eV": 0.0, "states_at_fermi_level_with_spin_orbit_per_eV_per_atom": 0.24, "dimensions_of_bonding": 2, "is_polar": false, "nearest_neighbours_Å": {"Rb–O": 2.7, "Hg–Hg": 2.95}, "neighbours": {"Rb1": "1 O at 2.70 Å and 4 Hg (3 at 3.78 and 1 at 3.89 Å)", "Rb2": "2 O at 2.81 Å (99° apart)", "Hg": "2 Hg at 2.95 Å (93° apart) and 6 Rb (3 at 3.78, 2 at 3.85 and 1 at 3.89 Å)", "O": "6 Rb (2 at 2.70 and 4 at 2.81 Å) [ORb₆ octahedron, angles 81 to 99°]"}, "shortest_distances_of_other_pairs_Å": {"Rb–Rb": 3.66}, "lowest_mixture_of_other_formulas": [{"formula": "RbHg", "space_group": "P-1", "share_of_atoms": 0.571, "formation_energy_eV_per_atom": -0.25, "structure_is_by_analogy": true}, {"formula": "Rb2O", "space_group": "Fm-3m", "share_of_atoms": 0.429, "formation_energy_eV_per_atom": -1.059, "structure_is_from": "the Materials Project"}], "energy_above_that_mixture_meV_per_atom": 36}, "notes_on_the_results": {"notes": ["The strongest bonds, judged by their lengths, form layers, and the shortest contact between those is Rb–Hg at 3.85 Å.", "The relaxed crystal is itself among the listed phases, one from Alexandria.", "No moments survive from a start with parallel spins.", "It has no gap, as the valence and conduction bands overlap, by at least 0.43 eV.", "With spin–orbit coupling it has no gap, as the valence and conduction bands overlap by at least 0.36 eV. Without it there is none, as they overlap by at least 0.43 eV. The two overlaps come from different k-points, so a change in them needn't all be the coupling's."]}, "run_times": {"relaxation_and_ground_state": ["The learned potential PET-MAD, first guess at the structure, which DFT may not use (7 atoms): 12 s on 4 vCPUs (Intel Xeon).", "r²SCAN single point, 3 runs (7 atoms): from 14 s (120 k-points, light settings) to 21 s (120 k-points, spin-polarised, light settings) on 4 vCPUs (Intel Xeon), summing to 50 s.", "r²SCAN relaxation, 2 runs (7 atoms, 6 steps): 12 s (162 k-points) and 26 s (360 k-points) on 16 vCPUs (Intel Xeon).", "r²SCAN single point with band energies (7 atoms, 162 k-points, bands at 236 k-points): 15 s on 16 vCPUs (Intel Xeon).", "r²SCAN single point with band energies (7 atoms, 162 k-points, bands at 12 k-points): 21 s on 4 vCPUs (Intel Xeon).", "r²SCAN single point with density of states (7 atoms, 80 k-points, 640-point k-mesh for the density of states): 14 s on 16 vCPUs (Intel Xeon).", "r²SCAN+SOC single point with density of states (7 atoms, 80 k-points, 640-point k-mesh for the density of states): 32 s on 16 vCPUs (Intel Xeon).", "r²SCAN+SOC single point with band energies (7 atoms, 80 k-points, bands at 12 k-points): 15 s on 16 vCPUs (Intel Xeon).", "Together these used 36 vCPU-minutes."]}}